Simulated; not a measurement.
{"formula": "MnB2", "space_group": "P6/mmm", "property": "the elastic constants, and the bulk, shear and Young's moduli, in a hybrid", "method": {"name": "small strains in a hybrid, starting from the crystal as relaxed in r²SCAN0", "program": "dft", "run_in": "r²SCAN0", "by_quantity": ["bulk modulus: r²SCAN0, Hill's mean"], "in_general": "The crystal is strained slightly along each independent direction, in the hybrid that relaxed it and its own magnetic order. Each cell's atoms are relaxed on a coarse k-mesh, and r²SCAN's change of stress on a fine one corrects for that, except in a magnetic or correlated insulator, or where a strain nearly closes r²SCAN's gap. The moduli are Hill's means at 0 K. The DFT code relaxes the crystal and each strained cell's atoms, and gives the stresses. Our own scripts combine them and fit the constants.", "caveats": ["Those differ slightly, which adds to the error of any difference between the runs, and can by itself fail a check."]}, "caution": "Some of these results are doubtful; see the notes after them.", "structure": {"cell": {"a": 3.04, "c": 3.172}, "sites": [["Mn", "1a", 0, 0, 0], ["B", "2d", "1/3", "2/3", 0.5]], "relaxed_in": "r²SCAN0", "starting_structure": "a measured one from the Crystallography Open Database"}, "values": {"bulk_modulus_in_GPa": 168, "shear_modulus_in_GPa": 149, "Young's_modulus_in_GPa": 345}, "notes_on_the_results": {"notes": ["The DFT code strained the relaxed crystal in r²SCAN0. Its largest moment is 3.75 μB. Its stresses are corrected for a coarse k-mesh by runs of r²SCAN. r²SCAN has next to no gap there, so that correction is rough. With unscreened exchange a metal's shear constants may be further off. HSE06 is poor for d metals. In a magnetic alloy or element, r²SCAN0 has several states of the d orbitals, and one of lower symmetry may lie below this one. In our tests in HSE06 one did in four of eight such metals, by 0.04 to 0.21 eV per atom.", "Elastic constants in GPa (atoms relaxed under strains of about 2%, x along a and y in the plane of a and b): C₁₁ = 510, C₁₂ = 105, C₁₃ = 20.8, C₃₃ = 288, C₄₄ = 101.", "A polycrystal, by Hill's mean: bulk modulus 168 GPa, shear modulus 149 GPa, Young's modulus 345 GPa, Poisson's ratio 0.16.", "With 405 k-points on the coarse mesh in place of 256, the bulk and shear moduli are 165 and 148 GPa, and single strains' stiffnesses move by up to 10%.", "Held at the hybrid's lattice and not its own, and with its atoms relaxed, r²SCAN gives a bulk modulus of 144 GPa and a shear modulus of 132 GPa."], "on_the_method": {"caveats": ["The DFT code strained the relaxed crystal in r²SCAN0. Its largest moment is 3.75 μB. Its stresses are corrected for a coarse k-mesh by runs of r²SCAN.", "With 405 k-points on the coarse mesh in place of 256, the bulk and shear moduli are 165 and 148 GPa, and single strains' stiffnesses move by up to 10%.", "r²SCAN has next to no gap there, so that correction is rough. With unscreened exchange a metal's shear constants may be further off. HSE06 is poor for d metals. In a magnetic alloy or element, r²SCAN0 has several states of the d orbitals, and one of lower symmetry may lie below this one. In our tests in HSE06 one did in four of eight such metals, by 0.04 to 0.21 eV per atom."]}}, "run_times": {"this_calculation": ["r²SCAN relaxation in a fixed cell for the elastic constants, 5 runs (6 atoms, 5,324 k-points, spin-polarised): from 10 s (1 step) to 2.1 min (3 steps) on 16 vCPUs, summing to 4.0 min.", "r²SCAN0 relaxation in a fixed cell for the elastic constants, 5 runs (6 atoms, 256 k-points, spin-polarised): from 8 s (1 step) to 27 s (5 steps) on 16 vCPUs, summing to 85 s.", "r²SCAN single point for the elastic constants, 9 runs (6 atoms, spin-polarised): from 4 s to 7 s (both of those: 405 k-points) on 4 vCPUs (AMD EPYC), summing to 48 s.", "r²SCAN single point for the elastic constants, 5 runs (6 atoms, 5,324 k-points, spin-polarised): 4 to 27 s each on 16 vCPUs, summing to 57 s.", "r²SCAN0 single point for the elastic constants (6 atoms, 405 k-points, spin-polarised): 62 s on 16 vCPUs (Intel Xeon).", "r²SCAN0 single point for the elastic constants, 3 runs (6 atoms, 405 k-points, spin-polarised): 12 to 17 s each on 16 vCPUs, summing to 43 s.", "Together these used 2.2 vCPU-hours."]}}